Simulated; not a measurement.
{"formula": "HfTi3N4", "space_group": "Pm-3m", "property": "phonon spectrum", "method": {"name": "harmonic phonons by finite displacements in r²SCAN", "program": "The DFT code for the forces and phonopy 4.13 for the interpolation, with our own scripts for the force constants and sums", "known_error": "In our tests on crystals that r²SCAN makes metals without moments, the entropy at 298 K was typically 2% from the measured one and at worst 13% too low (13 crystals), the highest optical frequency at Γ, without any longitudinal shift, typically 4% and at worst 14% (14), and the zone's boundary wasn't tested."}, "notes": ["The force constants are from frozen waves at 5 distinct wavevectors, on a superlattice that is at least 12 Å across.", "The electrons are smeared by 0.15 eV, which weakens any anomaly that comes from the Fermi surface.", "The sums over the modes are given whether or not the crystal survives to each temperature, and leave out anharmonicity, thermal expansion and the electrons' part.", "The k-points can move a metal's low modes far: in our tests a denser mesh raised one by half in one metal, and made a large imaginary one real in another.", "An instability that the Fermi surface causes between the calculated wavevectors could be missed, as could a weak one to a uniform strain.", "The Debye temperature is that of a Debye spectrum with the same mean frequency, and can lie far from the usual one, which rests on the sound waves.", "The dispersion's lines are in the reciprocal axes of the conventional cell, and run from Γ up to the wave that doubles the primitive cell. A point with * is interpolated, which is least sure for the lowest branches, and can make a real mode imaginary.", "The values leave out spin–orbit coupling."], "caution": "The crystal's structure or ground state is in some doubt; see the notes after the results.", "values": {"has_imaginary_modes": false, "highest_frequency_cm-1": 729, "optical_frequencies_at_gamma_cm-1": [193, 193, 193, 266, 266, 266, 268, 268, 268, 465, 465, 465, 487, 487, 487, 498, 498, 498, 625, 625, 625], "frequencies_at_zone_boundary_cm-1": {"M": [103, 134, 134, 147, 163, 195, 222, 226, 234, 234, 264, 264, 450, 460, 460, 471, 471, 474, 503, 511, 511, 605, 668, 706], "X": [127, 127, 137, 161, 188, 194, 194, 233, 264, 264, 266, 266, 456, 456, 469, 480, 480, 481, 481, 493, 496, 616, 616, 682], "R": [129, 129, 129, 129, 129, 177, 196, 196, 196, 236, 236, 236, 473, 473, 473, 475, 475, 475, 528, 528, 528, 672, 672, 729]}, "dispersion_cm-1": {"(ζ, 0, 0)": {"ζ = 0": [0, 0, 0, 193, 193, 193, 266, 266, 266, 268, 268, 268, 465, 465, 465, 487, 487, 487, 498, 498, 498, 625, 625, 625], "ζ = 1/8*": [43, 43, 83, 188, 198, 198, 257, 257, 262, 262, 274, 274, 466, 466, 473, 485, 487, 487, 495, 495, 499, 625, 625, 634], "ζ = 1/4*": [80, 80, 142, 175, 204, 204, 225, 240, 254, 254, 283, 283, 464, 464, 480, 486, 486, 486, 489, 489, 499, 623, 623, 655], "ζ = 3/8*": [112, 112, 145, 182, 183, 201, 201, 232, 253, 253, 280, 280, 459, 459, 473, 481, 481, 485, 485, 493, 498, 619, 619, 674], "ζ = 1/2": [127, 127, 137, 161, 188, 194, 194, 233, 264, 264, 266, 266, 456, 456, 469, 480, 480, 481, 481, 493, 496, 616, 616, 682]}, "(ζ, ζ, 0)": {"ζ = 0": [0, 0, 0, 193, 193, 193, 266, 266, 266, 268, 268, 268, 465, 465, 465, 487, 487, 487, 498, 498, 498, 625, 625, 625], "ζ = 1/8*": [61, 65, 110, 187, 200, 204, 249, 255, 259, 262, 268, 279, 466, 472, 473, 486, 487, 487, 492, 494, 499, 625, 632, 637], "ζ = 1/4*": [112, 115, 156, 159, 214, 217, 222, 234, 248, 248, 261, 290, 465, 477, 478, 480, 483, 487, 489, 495, 501, 620, 648, 665], "ζ = 3/8*": [119, 134, 143, 144, 179, 203, 227, 237, 237, 240, 255, 277, 457, 464, 469, 473, 475, 480, 497, 507, 508, 610, 662, 694], "ζ = 1/2": [103, 134, 134, 147, 163, 195, 222, 226, 234, 234, 264, 264, 450, 460, 460, 471, 471, 474, 503, 511, 511, 605, 668, 706]}, "(ζ, ζ, ζ)": {"ζ = 0": [0, 0, 0, 193, 193, 193, 266, 266, 266, 268, 268, 268, 465, 465, 465, 487, 487, 487, 498, 498, 498, 625, 625, 625], "ζ = 1/8*": [78, 78, 128, 192, 192, 213, 246, 246, 255, 262, 275, 275, 473, 473, 474, 486, 486, 489, 489, 497, 497, 632, 632, 639], "ζ = 1/4": [133, 133, 159, 170, 170, 214, 214, 232, 240, 259, 273, 273, 474, 480, 480, 483, 483, 490, 494, 503, 503, 649, 649, 674], "ζ = 3/8*": [138, 138, 140, 141, 141, 200, 200, 203, 210, 250, 250, 250, 472, 476, 476, 478, 478, 482, 517, 520, 520, 665, 665, 713], "ζ = 1/2": [129, 129, 129, 129, 129, 177, 196, 196, 196, 236, 236, 236, 473, 473, 473, 475, 475, 475, 528, 528, 528, 672, 672, 729]}}, "density_of_states": {"bin_width_cm-1": 40, "percent_of_modes": [0, 0, 2, 13, 7, 13, 13, 1, 0, 0, 0, 18, 19, 0, 0, 5, 5, 3, 0]}, "mean_frequency_cm-1": 364, "mean_frequency_by_element_cm-1": {"Hf": 163, "Ti": 226, "N": 517}, "debye_temperature_of_the_mean_frequency_K": 697, "widest_gap_cm-1": 160, "branch_groups": [{"branches": 12, "range_cm-1": [0, 290], "kinetic_energy_percent": {"Ti": 72, "Hf": 25}}, {"branches": 9, "range_cm-1": [450, 528], "kinetic_energy_percent": {"N": 96}}, {"branches": 3, "range_cm-1": [605, 729], "kinetic_energy_percent": {"N": 98}}], "zero_point_energy_meV_per_atom": 67.6, "vibrational_free_energy_meV_per_atom": {"50 K": 68, "100 K": 67, "200 K": 59, "298 K": 44, "600 K": -37, "1000 K": -200}, "vibrational_entropy_J_per_K_mol_atoms": {"50 K": 0.6, "100 K": 3.5, "200 K": 11.0, "298 K": 17.8, "600 K": 32.7, "1000 K": 44.9}, "isochoric_heat_capacity_J_per_K_mol_atoms": {"50 K": 1.9, "100 K": 7.1, "200 K": 14.8, "298 K": 19.0, "600 K": 23.1, "1000 K": 24.3}, "isochoric_specific_heat_at_298_K_J_per_g_K": 0.402, "mean_on_site_force_constant_N_per_m": {"Hf": 334, "Ti": 158, "N": 228}, "rms_displacement_along_one_axis_at_298_K_Å": {"Hf": 0.046, "Ti": 0.065, "N": 0.059}, "rms_displacement_along_one_axis_at_0_K_Å": {"Hf": 0.025, "Ti": 0.041, "N": 0.05}}, "structure": {"cell": {"a": 4.325}, "sites": [["Hf", "1a", 0, 0, 0], ["Ti", "3c", 0, 0.5, 0.5], ["N", "1b", 0.5, 0.5, 0.5], ["N", "3d", 0.5, 0, 0]], "relaxed_in": "r²SCAN", "starting_structure": "an ordered model of a disordered alloy, made by putting other elements into a structure from the Materials Project or the Crystallography Open Database and relaxing it with the learned potential PET-OMat"}, "ground_state": {"method": "r²SCAN", "program": "dft", "energy_above_hull_meV_per_atom": 37, "magnetic_order": "none"}, "notes_on_the_results": {"notes": ["The zone's boundary is listed only where a wave doubles the cell. The softest mode there has 100% of its kinetic energy on Ti. Ti moves furthest.", "The remaining notes are on the crystal's structure and ground state.", "Another structure of this formula, one from Alexandria in space group Cmmm, lies 6 meV per atom below the crystal."]}, "run_times": {"this_property": ["r²SCAN single point (8 atoms, 1,024 k-points): 9 s on 4 vCPUs (AMD EPYC).", "r²SCAN single point, 13 runs: from 19 s (8 atoms, 1,024 k-points) to 2.0 min (32 atoms, 256 k-points) on 16 vCPUs, summing to 11 min.", "phonopy, phonon spectrum and thermal properties from given force constants (8 atoms): 2 s on 4 vCPUs (AMD EPYC).", "phonopy, phonon density of states from given force constants (8 atoms): 2 s on 4 vCPUs (AMD EPYC).", "phonopy, phonon dispersion from given force constants (8 atoms): 2 s on 4 vCPUs (AMD EPYC).", "Together these used 3.1 vCPU-hours."]}}